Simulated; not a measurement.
{"molecule": "Te(OH)2", "what": "The cross section and rate for the ionisation of dihydroxotellurium by electrons, with its polarisability, in the gas", "formula": "H2O2Te", "ligands": {"OH": "hydroxo"}, "about": "Each species is calculated as one molecule in vacuum, in its lowest form found. Molecules are chosen to fill series, and some have never been made.", "series": ["The ions of M(OH)2, in the gas", "The ions of Te(OH)X, in the gas", "The ions of TeX2, in the gas", "The ions of TeOₙ(OH)2, in the gas", "The ions of Te(NMe2)₂₋ₙ(OH)ₙ, in the gas", "The ions of Te(NEtMe)₂₋ₙ(OH)ₙ, in the gas", "The ions of Te(OH)₂₋ₙ(OMe)ₙ, in the gas", "The ions of Te(OH)₂₋ₙ(OEt)ₙ, in the gas", "The ions of Te(OH)₂₋ₙ(OiPr)ₙ, in the gas"], "method": {"structure": "The lowest form found of the neutral, a singlet, from starts that the learned potential OrbMol-v2 proposed. It was relaxed in ωB97X-D3(BJ), in PySCF.", "cross_section": "The binary-encounter-Bethe (BEB) model of Kim and Rudd (Phys. Rev. A 50, 3954), a formula with no fitted constant, on the binding and kinetic energies of Hartree–Fock orbitals from PySCF 2.15.1. Those are in def2-TZVP. The level with the largest share (93%) of the orbital that ωB97X-D3(BJ)'s ion lacks is moved to ωB97M-V's vertical ionisation energy, as is any that lies above that, and the others keep Hartree–Fock's energies, which are often too deep. The rates depend strongly on those levels, so they're rougher than the peak. It's the total over all the ions that a collision gives, but leaves out excitation followed by autoionisation. Orbitals of like energies are listed together. Atoms beyond Ne have that basis uncontracted, and SBKJC core potentials, after Huo and Kim (Chem. Phys. Lett. 319, 576). Ionisation from those cores is left out.", "on_G₀W₀'s_levels": "The same sum, on ωB97X-D3(BJ)'s orbitals in that basis, with their binding energies from PySCF's G₀W₀ (density-fitted, by analytic continuation), and with no level moved. Each estimates a band of the photoelectron spectrum, without spin–orbit coupling, though beyond about 20 eV a real band often breaks up into satellites. Levels that DFT puts deeper than 40 eV only keep DFT's energies, and are marked so. A level's make-up is Löwdin's, in the free atoms' orbitals.", "dipole_and_polarisability": "ωB97M-V without its VV10 term, in PySCF, with all electrons in x2c-TZVPPall and diffuse functions. The polarisability is the electronic part alone, from the dipole in small static fields."}, "checks_against_measurements": ["On 13 measured peak cross sections of main-group molecules (etchants, CO2 and halides of Si, Ga, Ge and Sn), BEB on Hartree–Fock's levels is off by a mean of 1.54 Å² (20.6%), and it misses the limits that were set beforehand (20% in values, 50% in their differences, and 85% of those with the right sign). Its mean signed error is -9.8%, and its largest is 3.71 Å². Its differences between related molecules are 38% off, and 10 of the 11 that are clearly not zero have the right sign. On those 13, BEB on G₀W₀'s levels is off by 22.7%, and misses the limits too. On 7 more (alcohols, oxides of nitrogen and C2H2), which are too few to judge, the two are off by 12.5% and 20.6%, or 16.1% and 19.5% with a rough value for SiMe4.", "The rates, and the cross sections away from the peak, aren't checked.", "On 240 measured photoelectron bands up to 20 eV, of 50 small closed-shell molecules with no metal (matched in order), G₀W₀ is off by a mean of 0.24 eV (1.6%) and at most 1.0 eV, which passes the limit of 3% that was set beforehand. On 58 measured first bands of closed shells, many with heavy atoms, G₀W₀ is off by a mean of 0.15 eV (1.3%) and at most 0.5 eV, which passes the limit of 3% that was set beforehand. Radicals' aren't checked.", "On 16 measured polarisabilities (of hydrides, halides, three metallocenes and OsO4), ωB97M-V is off by a mean of 0.31 Å³ (3.6%), which passes the limit of 6% that was set beforehand, as do its trends. It had no case like this one, so this counts as unchecked."], "vertical_ionisation_energy_eV": {"ωB97M-V": 8.64, "PBE0-D3(BJ)": 8.56, "r²SCAN-D4": 8.45, "B2GP-PLYP-D3(BJ)": 8.56, "CCSD(T)": 8.61}, "Hartree–Fock_orbitals_[binding_eV,kinetic_eV,electrons]": [[8.5, 17.5, 2, "moved to the ionisation energy"], [12.7, 45.0, 2], [13.6, 62.2, 2], [15.2, 51.1, 4], [17.2, 51.8, 2], [18.7, 48.5, 2], [22.3, 27.2, 2], [36.3, 70.3, 4], [559.9, 794.5, 4]], "BEB_cross_section_Å²": {"10 eV": 0.364, "12 eV": 0.879, "15 eV": 1.69, "20 eV": 3.31, "30 eV": 5.67, "50 eV": 7.57, "70 eV": 7.99, "100 eV": 7.79, "200 eV": 6.25, "500 eV": 3.72, "1000 eV": 2.27}, "its_peak": {"eV": 74, "Å²": 8.0}, "BEB_rate_coefficient_for_Maxwellian_electrons_m³_per_s": {"kT = 2 eV": {"value": 4.3e-16, "with_the_methods'_highest_and_lowest_ionisation_energies": [4.3e-16, 4.8e-16]}, "kT = 3 eV": {"value": 2.6e-15, "with_the_methods'_highest_and_lowest_ionisation_energies": [2.6e-15, 2.8e-15]}, "kT = 5 eV": {"value": 1.3e-14, "with_the_methods'_highest_and_lowest_ionisation_energies": [1.3e-14, 1.4e-14]}, "kT = 10 eV": {"value": 6e-14, "with_the_methods'_highest_and_lowest_ionisation_energies": [6e-14, 6.2e-14]}}, "on_G₀W₀'s_levels": {"G₀W₀_levels_[binding_eV,kinetic_eV,electrons,make-up]": [[8.4, 19.9, 2, "89% Te 5p"], [11.8, 53.2, 2, "78% O 2p"], [11.9, 63.3, 2, "99% O 2p"], [13.4, 47.8, 2, "77% O 2p"], [13.7, 51.5, 2, "78% O 2p"], [15.6, 50.9, 2, "60% O 2p"], [17.2, 49.0, 2, "70% O 2p"], [20.5, 26.9, 2, "58% Te 5s, 33% O 2p"], [31.1, 70.1, 4, "73% O 2s"], [523.3, 793.9, 4, "100% O 1s", "DFT's"]], "BEB_cross_section_Å²": {"10 eV": 0.413, "12 eV": 0.939, "15 eV": 2.06, "20 eV": 3.96, "30 eV": 6.57, "50 eV": 8.65, "70 eV": 9.06, "100 eV": 8.8, "200 eV": 7.01, "500 eV": 4.15, "1000 eV": 2.52}, "its_peak": {"eV": 72, "Å²": 9.07}, "BEB_rate_coefficient_for_Maxwellian_electrons_m³_per_s": {"kT = 2 eV": 4.9e-16, "kT = 3 eV": 3e-15, "kT = 5 eV": 1.6e-14, "kT = 10 eV": 7e-14}, "agreement": "Its first level, at 8.44 eV, is 2% below ωB97M-V's vertical ionisation energy without its spin–orbit shift. Its peak is 13% above that on Hartree–Fock's levels, and its rate at kT = 3 eV is 17% above theirs."}, "in_ωB97M-V": {"dipole_moment_D": 0.69, "mean_polarisability_Å³": 7.28}, "atoms_in_ωB97X-D3(BJ)_Å": "Te 0.000 0.000 0.000; O 1.332 -0.886 1.107; H 1.773 -1.571 0.595; O -1.439 -1.292 0.212; H -1.903 -1.123 1.038", "run_times": ["ωB97X-D3(BJ) relaxations of a neutral species, with its vibrations, and its single points in four functionals and with spin–orbit coupling, and its ions at that structure, its Hartree–Fock orbitals and its dipole in small fields, in PySCF (5 atoms): 142 s on 4 vCPUs (AMD EPYC).", "ωB97X-D3(BJ) single points of a neutral and its cation, with the neutral's Hartree–Fock orbitals and G0W0 levels, in PySCF (5 atoms): 18 s on 4 vCPUs (AMD EPYC)."]}